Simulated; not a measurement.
{"formula": "Cs5Ce2F12", "space_group": "C2/m", "property": "Bader charges", "method": {"name": "r²SCAN+U (U = 1 eV on Ce), with Bader's analysis of the density", "program": "our DFT code", "known_error": "In our tests on over 100 crystals, our DFT code's and VASP's mean charges of an element differed by 0.01 e in the median, and by about 0.3 e at most, in perchlorates, where our DFT code's match a calculation with all the electrons."}, "notes": ["A Bader charge is not an oxidation state: in a salt it's usually smaller, and in an alloy it also counts how the atoms share the space.", "Our own script averages the atoms' charges, and gives any maximum of the density on a bond between two like atoms of a non-metal or metalloid to those atoms.", "Electrons between the atoms, as in an electride, count as an atom's unless the density has a maximum there.", "The remaining notes are on the crystal's structure and ground state.", "r²SCAN+U can choose the wrong magnetic order, or give one to a crystal that really has none."], "caution": "The crystal's structure or ground state is in some doubt; see the notes after the results.", "values": {"mean_charges_e": {"Cs": 0.92, "Ce": 2.55, "F": -0.81}, "mean_basin_volumes_Å3": {"Cs": 35.1, "Ce": 15.4, "F": 16.1}}, "structure": {"cell": {"a": 14.196, "b": 8.219, "c": 7.957, "beta": 115.92}, "sites": [["Cs", "2a", 0, 0, 0], ["Cs", "4i", 0.2446, 0, 0.4603], ["Cs", "4i", 0.3538, 0, 0.9758], ["Ce", "4h", 0, 0.2492, 0.5], ["F", "4i", 0.0195, 0, 0.3632], ["F", "4i", 0.4135, 0, 0.3632], ["F", "8j", 0.0578, 0.3015, 0.2758], ["F", "8j", 0.17, 0.2005, 0.6978]], "relaxed_in": "r²SCAN+U (U = 1 eV on Ce)", "starting_structure": "a calculated one from the Alexandria database"}, "ground_state": {"method": "r²SCAN+U", "program": "our DFT code", "energy_above_hull_meV_per_atom": 11, "magnetic_order": "ferromagnetic", "kind_of_order_is_decided_in_this_method": false}, "notes_on_the_results": {"notes": ["The basins leave out 4% of the cell, where the density is under 0.001 electrons per bohr³.", "The remaining notes are on the crystal's structure and ground state.", "The crystal's relaxation moved far from the starting structure.", "The magnetic order is undecided, since the lowest states are too close to rank with confidence.", "The crystal comes out as a metal with its U, which suits insulators: a U favours moments, and an order of charges or orbitals that would open a gap can be missed."]}, "run_times": {"this_property": ["Our DFT code, r²SCAN+U single point with Bader charges (19 atoms, 216 k-points, spin-polarised): 62 s on 16 vCPUs (AMD EPYC)."]}}